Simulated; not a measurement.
{"formula": "Na3InV2O8", "space_group": "C2/m", "property": "effective masses", "method": {"name": "r²SCAN without spin–orbit coupling or phonons, as the bare bands' conductivity masses, averaged over each edge's carriers at 300 K", "program": "The DFT code and BoltzTraP2 26.3.1"}, "notes": ["A carrier's mass is the harmonic mean over directions.", "The distance to the next band is the least at one k-point, among the states within 0.1 eV of the edge.", "Coordinates of k are in the reciprocal axes of the conventional cell.", "The remaining notes are on the crystal's structure and ground state.", "In a chromate or an alkali metal's vanadate, the gap in r²SCAN can be too wide, as four were by 15 to 23% in our tests."], "caution": "Some of these results are doubtful; see the notes after them.", "structure": {"cell": {"a": 9.058, "b": 5.784, "c": 7.067, "beta": 90.81}, "sites": [["Na", "2a", 0, 0, 0], ["Na", "4i", 0.3149, 0, 0.7691], ["In", "2c", 0, 0, 0.5], ["V", "4i", 0.3515, 0, 0.2731], ["O", "4i", 0.2344, 0, 0.4599], ["O", "4i", 0.2515, 0, 0.0755], ["O", "8j", 0.0352, 0.2558, 0.7218]], "relaxed_in": "r²SCAN", "starting_structure": "a calculated one, made by putting other elements into a structure from the Materials Project or the Crystallography Open Database and relaxing it with the learned potential PET-OMat"}, "values": {"electron_mass_mₑ": 3.7, "electron_masses_by_direction_mₑ": {"along b": 1.8, "at 5° from the normal to the bc plane": 4.7, "at 5° from c": 16}, "electron_density_of_states_mass_mₑ": 6.9, "effective_density_of_conduction_states_at_300_K_per_cm3": 4.5e+20, "conduction_bottom_at": "near k = (0, 0.61, 0)", "distance_to_the_next_conduction_band_eV": 0.29, "hole_mass_mₑ": 2.7, "hole_masses_by_direction_mₑ": {"along b": 1.7, "at 9° from [101]": 2.1, "at 5° from [10−1]": 16}, "hole_density_of_states_mass_mₑ": 3.4, "effective_density_of_valence_states_at_300_K_per_cm3": 1.6e+20, "valence_top_at": "zone-boundary point k = (1, 0, 0)", "distance_to_the_next_valence_band_eV": 0.18}, "ground_state": {"method": "r²SCAN", "program": "dft", "energy_above_hull_meV_per_atom": 0, "magnetic_order": "none"}, "notes_on_the_results": {"on_the_method": {"known_error": "We have no test on bands as narrow as its electrons', whose masses depend strongly on the functional, and whose real carriers often hop as small polarons, while in our tests the holes' masses of nine semiconductors were 13% off HSE06's."}}, "run_times": {"this_property": ["r²SCAN single point with band energies, 5 runs (14 atoms, 48 k-points): from 6 s (bands at 82 k-points) to 12 s (bands at 320 k-points) on 16 vCPUs (AMD EPYC), summing to 46 s.", "r²SCAN single point with band energies (14 atoms, 48 k-points, bands at 1 k-point): 6 s on 4 vCPUs (AMD EPYC).", "BoltzTraP2, band interpolation and Boltzmann transport (14 atoms, 7 bands, 434 irreducible k-points): 8 s on 4 vCPUs (Intel Xeon).", "Together these used 13 vCPU-minutes."]}}